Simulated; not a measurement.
{"series": "Ions by the loss of Cl from SiClₙ(NCO), in the gas", "what_changes": "the number of Cl ligands, n", "about": "These values are gathered from the members' own records, and the series may have further members that aren't given here. A pair of members is compared in the methods that have both. The methods disagree on it if two put it in opposite orders, each by more than any stated margin, and it's otherwise too close to tell if one is within that margin. Signs are counted likewise. A percentage is null where the mean size is within the margin. Agreement between methods doesn't show that they're right.", "quantities": [{"quantity": "the threshold at 0 K of dissociative attachment, with the electron on what is lost, in eV", "methods_and_checks": ["A threshold is the least energy that an electron has to bring for the parts at rest, with no barrier or resonance calculated, and a negative one means that the step gives out energy. Single points in PySCF, in a triple-zeta basis with diffuse functions (quadruple zeta for CCSD(T)), on ωB97X-D3(BJ) structures, with a shared spin–orbit shift and, unless the value is vertical, zero-point energy. A member may never have been made. Each ion has the lowest form that any start reached. Other isomers weren't searched for, and may lie lower. Thresholds of attachment aren't checked against measurements."], "members": [{"member": "e⁻ + SiCl(NCO) → Si(NCO) + Cl⁻", "ωB97M-V": 0.94, "PBE0-D3(BJ)": 0.86, "r²SCAN-D4": 0.84, "B2GP-PLYP-D3(BJ)": 0.88, "CCSD(T)": 0.89}, {"member": "e⁻ + SiCl2(NCO) → SiCl(NCO) + Cl⁻", "ωB97M-V": -0.84, "PBE0-D3(BJ)": -0.48, "r²SCAN-D4": -0.39, "B2GP-PLYP-D3(BJ)": -0.63, "CCSD(T)": -0.7}, {"member": "e⁻ + SiCl3(NCO) → SiCl2(NCO) + Cl⁻", "ωB97M-V": 1.25, "PBE0-D3(BJ)": 1.11, "r²SCAN-D4": 1.04, "B2GP-PLYP-D3(BJ)": 1.17, "CCSD(T)": 1.25}], "agreement": {"margin": 0.05, "all methods": {"on_each_member's_sign": {"agree": 3, "disagree": 0}, "on_each_pair's_order": {"agree": 3, "disagree": 0}}, "PBE0-D3(BJ) against ωB97M-V": {"on_each_member's_sign": {"agree": 3, "disagree": 0}, "on_each_pair's_order": {"agree": 3, "disagree": 0}, "mean_difference": 0.0467, "mean_absolute_difference_as_percent_of_the_mean_size": 19.1, "mean_absolute_difference_in_changes_between_members_as_percent_of_their_mean_size": 23.9}, "r²SCAN-D4 against ωB97M-V": {"on_each_member's_sign": {"agree": 3, "disagree": 0}, "on_each_pair's_order": {"agree": 3, "disagree": 0}, "mean_difference": 0.0467, "mean_absolute_difference_as_percent_of_the_mean_size": 25.1, "mean_absolute_difference_in_changes_between_members_as_percent_of_their_mean_size": 31.6}, "B2GP-PLYP-D3(BJ) against ωB97M-V": {"on_each_member's_sign": {"agree": 3, "disagree": 0}, "on_each_pair's_order": {"agree": 3, "disagree": 0}, "mean_difference": 0.0233, "mean_absolute_difference_as_percent_of_the_mean_size": 11.6, "mean_absolute_difference_in_changes_between_members_as_percent_of_their_mean_size": 13.9}, "CCSD(T) against ωB97M-V": {"on_each_member's_sign": {"agree": 3, "disagree": 0}, "on_each_pair's_order": {"agree": 3, "disagree": 0}, "mean_difference": 0.03, "mean_absolute_difference_as_percent_of_the_mean_size": 6.3, "mean_absolute_difference_in_changes_between_members_as_percent_of_their_mean_size": 9.1}}}, {"quantity": "the threshold at 0 K of dissociative ionisation, in eV", "methods_and_checks": ["A threshold is the least energy that an electron has to bring for the parts at rest, with no barrier or resonance calculated, and a negative one means that the step gives out energy. Single points in PySCF, in a triple-zeta basis with diffuse functions (quadruple zeta for CCSD(T)), on ωB97X-D3(BJ) structures, with a shared spin–orbit shift and, unless the value is vertical, zero-point energy. A member may never have been made. Each ion has the lowest form that any start reached. Other isomers weren't searched for, and may lie lower. The check that follows covers only the members that are marked as within it. On 16 measured thresholds of dissociative ionisation (of halomethanes, three hydrides and three carbonyls), ωB97M-V is off by a mean of 0.25 eV (2.1%), which passes the limit of 3% that was set beforehand, as do its trends."], "members": [{"member": "e⁻ + SiCl(NCO) → Si(NCO)⁺ + Cl + 2 e⁻", "ωB97M-V": 11.25, "PBE0-D3(BJ)": 11.44, "r²SCAN-D4": 11.51, "B2GP-PLYP-D3(BJ)": 11.25, "CCSD(T)": 11.32}, {"member": "e⁻ + SiCl2(NCO) → SiCl(NCO)⁺ + Cl + 2 e⁻", "ωB97M-V": 12.11, "PBE0-D3(BJ)": 12.24, "r²SCAN-D4": 12.25, "B2GP-PLYP-D3(BJ)": 12.13, "CCSD(T)": 12.19}, {"member": "e⁻ + SiCl3(NCO) → SiCl2(NCO)⁺ + Cl + 2 e⁻", "ωB97M-V": 12.34, "PBE0-D3(BJ)": 12.36, "r²SCAN-D4": 12.37, "B2GP-PLYP-D3(BJ)": 12.29, "CCSD(T)": 12.39}], "agreement": {"margin": 0.05, "all methods": {"on_each_member's_sign": {"agree": 3, "disagree": 0}, "on_each_pair's_order": {"agree": 3, "disagree": 0}}, "PBE0-D3(BJ) against ωB97M-V": {"on_each_member's_sign": {"agree": 3, "disagree": 0}, "on_each_pair's_order": {"agree": 3, "disagree": 0}, "mean_difference": 0.113, "mean_absolute_difference_as_percent_of_the_mean_size": 1.0, "mean_absolute_difference_in_changes_between_members_as_percent_of_their_mean_size": 15.6}, "r²SCAN-D4 against ωB97M-V": {"on_each_member's_sign": {"agree": 3, "disagree": 0}, "on_each_pair's_order": {"agree": 3, "disagree": 0}, "mean_difference": 0.143, "mean_absolute_difference_as_percent_of_the_mean_size": 1.2, "mean_absolute_difference_in_changes_between_members_as_percent_of_their_mean_size": 21.1}, "B2GP-PLYP-D3(BJ) against ωB97M-V": {"on_each_member's_sign": {"agree": 3, "disagree": 0}, "on_each_pair's_order": {"agree": 3, "disagree": 0}, "mean_difference": -0.01, "mean_absolute_difference_as_percent_of_the_mean_size": 0.2, "mean_absolute_difference_in_changes_between_members_as_percent_of_their_mean_size": 6.4}, "CCSD(T) against ωB97M-V": {"on_each_member's_sign": {"agree": 3, "disagree": 0}, "on_each_pair's_order": {"agree": 3, "disagree": 0}, "mean_difference": 0.0667, "mean_absolute_difference_as_percent_of_the_mean_size": 0.6, "mean_absolute_difference_in_changes_between_members_as_percent_of_their_mean_size": 2.8}}}, {"quantity": "the threshold at 0 K of dissociative attachment, with the electron on what remains, in eV", "methods_and_checks": ["A threshold is the least energy that an electron has to bring for the parts at rest, with no barrier or resonance calculated, and a negative one means that the step gives out energy. Single points in PySCF, in a triple-zeta basis with diffuse functions (quadruple zeta for CCSD(T)), on ωB97X-D3(BJ) structures, with a shared spin–orbit shift and, unless the value is vertical, zero-point energy. A member may never have been made. Each ion has the lowest form that any start reached. Other isomers weren't searched for, and may lie lower. Thresholds of attachment aren't checked against measurements."], "members": [{"member": "e⁻ + SiCl(NCO) → Si(NCO)⁻ + Cl", "ωB97M-V": 3.38, "PBE0-D3(BJ)": 3.04, "r²SCAN-D4": 3.02, "B2GP-PLYP-D3(BJ)": 3.17, "CCSD(T)": 3.12}, {"member": "e⁻ + SiCl2(NCO) → SiCl(NCO)⁻ + Cl", "ωB97M-V": 1.65, "PBE0-D3(BJ)": 1.71, "r²SCAN-D4": 1.81, "B2GP-PLYP-D3(BJ)": 1.68, "CCSD(T)": 1.6}, {"member": "e⁻ + SiCl3(NCO) → SiCl2(NCO)⁻ + Cl", "ωB97M-V": 1.83, "PBE0-D3(BJ)": 1.86, "r²SCAN-D4": 1.95, "B2GP-PLYP-D3(BJ)": 1.84, "CCSD(T)": 1.84}], "agreement": {"margin": 0.05, "all methods": {"on_each_member's_sign": {"agree": 3, "disagree": 0}, "on_each_pair's_order": {"agree": 3, "disagree": 0}}, "PBE0-D3(BJ) against ωB97M-V": {"on_each_member's_sign": {"agree": 3, "disagree": 0}, "on_each_pair's_order": {"agree": 3, "disagree": 0}, "mean_difference": -0.0833, "mean_absolute_difference_as_percent_of_the_mean_size": 6.3, "mean_absolute_difference_in_changes_between_members_as_percent_of_their_mean_size": 23.1}, "r²SCAN-D4 against ωB97M-V": {"on_each_member's_sign": {"agree": 3, "disagree": 0}, "on_each_pair's_order": {"agree": 3, "disagree": 0}, "mean_difference": -0.0267, "mean_absolute_difference_as_percent_of_the_mean_size": 9.3, "mean_absolute_difference_in_changes_between_members_as_percent_of_their_mean_size": 30.1}, "B2GP-PLYP-D3(BJ) against ωB97M-V": {"on_each_member's_sign": {"agree": 3, "disagree": 0}, "on_each_pair's_order": {"agree": 3, "disagree": 0}, "mean_difference": -0.0567, "mean_absolute_difference_as_percent_of_the_mean_size": 3.6, "mean_absolute_difference_in_changes_between_members_as_percent_of_their_mean_size": 13.9}, "CCSD(T) against ωB97M-V": {"on_each_member's_sign": {"agree": 3, "disagree": 0}, "on_each_pair's_order": {"agree": 3, "disagree": 0}, "mean_difference": -0.1, "mean_absolute_difference_as_percent_of_the_mean_size": 4.7, "mean_absolute_difference_in_changes_between_members_as_percent_of_their_mean_size": 15.6}}}]}